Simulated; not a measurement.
{"property": "core-level binding energies and their shifts (XPS)", "surface": "bare TiN(100)", "species": "TiF4 (titanium tetrafluoride), adsorbed whole. Its Ti is bonded to 1 N of the surface; 4 of its F are each bonded to 1 Ti of the surface.", "structure_from": "r²SCAN+rVV10 in our DFT code relaxed it, after a search with a learned potential. It's the lowest structure found in which the adsorbate stays whole, and its reactions, which may lead lower, weren't searched for. In that functional it lies at -3.66 eV from the clean slab and the free adsorbate.", "series": ["Core levels after adsorption of compounds of Ti on bare TiN(100), changing the ligands", "Core levels after adsorption of the compounds MF4 on bare TiN(100), changing the central atom M", "Core levels after adsorption of TiF4 on the metals, nitrides and oxides that meet in selective deposition, changing the surface"], "slab": "The slab was cut from the bulk crystal, with 4 atomic layers. The lowest 2 are held at the bulk's places. Here its cell has 53 Ti, 52 N and 4 F in all, on 1.16 nm², which makes 0.86 of the added species per nm².", "definition": "A binding energy is the energy that takes one electron out of that atom's core shell, with the other electrons relaxed and the nuclei held, as in the main line of an X-ray photoelectron spectrum (XPS). It counts from the Fermi level. For a shift from a gas, the clean face's work function is added. A shift is this line less the other, so that a positive one is a higher binding energy. Its initial-state part is the change in the depth of the shell's Kohn–Sham level without a hole, and its final-state part is the rest, which is negative where the hole is better screened. Satellites, multiplets and vibrations are left out.", "method": "Plane-wave PAW DFT in VASP 6.6.1, in r²SCAN, RPBE and PBEsol, all on that one structure, with a cutoff of 450 eV, real-space projectors, Gaussian smearing of 0.15 eV, a Γ-centred 3×3 mesh, and the Coulomb kernel cut off across the vacuum. The PAW files are Ti_sv, N_GW and F. Each energy is the difference of two self-consistent total energies, with and without the hole (ΔSCF). The hole is spherical and has no spin, and the rest of the core is frozen. The runs have no spin. The electron goes to the Fermi level. Our own classical correction, for a charge and its mirror image with the calculated dipole, takes out the repulsion of the hole's periodic images. Charges are Bader's, from critic2, and count the hole's own. They're only a rough guide to a shift, since a hole makes its atom's basin swell, and the border between two atoms of one element moves easily. So a species' gain of Bader electrons overstates what the hole draws from the slab, most of all where its atom is bonded to the surface. A bond here is a distance within about 0.4 Å of the sum of two covalent radii.", "scale": "The calculation gives only differences, so each functional is made to match one measured line of each element, which no shift depends on: Ti 2p3/2 at 453.8 eV from the Fermi level in titanium (as given by the X-Ray Data Booklet); F 1s at 694.31 eV in HF gas (as given by Beach, 1985); N 1s at 405.52 eV in NH3 gas (as given by Jana and Herbert, 2023).", "known_errors": "Our lab check was on faces of metals, clean and with atoms or small molecules. r²SCAN missed 19 measured shifts of the substrate's own top atoms by 0.07 eV on average, or 20% of their mean size (RPBE by 0.06 eV and PBEsol by 0.06 eV), and by 0.1 at most, and had the right sign in 15 of the 15 of 0.2 eV or more. It missed 34 binding energies by 0.20 eV on average, or 0.05% (RPBE by 0.26 eV and PBEsol by 0.27 eV), and by 0.7 at most. In a change of those from one species or surface to another it missed by 0.29 eV, or 23% of the changes' mean size. That met our own marks. It had no case like this one, with such a species on this sort of substrate, so these values' errors may be larger. A transition metal's own line in a compound is less sure: r²SCAN missed 6 measured shifts of Ti, Cr, Fe and Co between gases by 0.45 eV on average, or 18% (HSE06 by 0.30 eV). The scale of Ti is set in a metallic crystal, and carries over to other materials less well. On such scales r²SCAN's binding energies of gases were off from measurements by -0.1 to +0.1 eV for Sn, -1.2 to -0.3 eV for Ti, -1.1 to -0.3 eV for Cr, +0.3 to +0.4 eV for Fe and +0.2 to +0.9 eV for Co (at most 0.3%), and no other element was tested. A distance between such a line and another element's has that error too, and shifts between like compounds should be surer. On the molecules by which we chose the PAW files, r²SCAN's shifts differed on average from those of all-electron PySCF, whose whole core relaxes, by 0.09 eV for Ti (3%; 3 molecules; 0.10 eV in the final-state part alone), 0.03 eV for F (3%; 8 molecules; 0.01 eV in the final-state part alone) and 0.04 eV for N (1%; 8 molecules; 0.02 eV in the final-state part alone). In tests on Al, Cu or Ru, a line moved by 0.02 eV on average and 0.07 at most with the holes twice as far apart, at the same coverage (6 holes, in PBEsol); by 0.01 eV on average and 0.02 at most with a finer k-mesh (6 holes, in PBEsol); by 0.04 eV on average and 0.14 at most with a cutoff of 600 eV and exact projectors (6 holes, in r²SCAN). At the top of a tall species the holes' distance moved one by 0.11 eV. No thicker slab of a metal was tested. No shift of a surface species from a free molecule was checked against measurements, and such a one also has the error of the face's vacuum level. The lines are for this coverage, and include the field of the species in the other cells. In three PBEsol tests outside metals, a quarter of the coverage moved a line by 0.14 to 0.37 eV, or 14 to 27% of the species' change to the vacuum level. A line also depends on its structure: bonds 0.02 Å shorter moved one molecule's Hf 4f by 0.22 eV.", "substrate": {"about": "Its own lines are of a hole in a supercell of 128 atoms of the bulk crystal, at the slab's calculated lattice. The scales' crystals have lattices of their own, so even a pure metal's line can differ a little from the one that sets its scale.", "binding_energy_eV": {"Ti 2p3/2": {"r²SCAN": 454.73, "RPBE": 454.75, "PBEsol": 454.76}, "N 1s": {"r²SCAN": 397.22, "RPBE": 397.22, "PBEsol": 397.43}}, "clean_face's_work_function_eV": {"r²SCAN": 2.71, "RPBE": 2.63, "PBEsol": 2.91}, "work_function_with_the_species_in_r²SCAN_eV": 3.39}, "lines": [{"line": "Ti 2p3/2", "atom": "Ti1", "which_is": "Ti in TiF4, bonded to 4 F, and to N of the surface", "atoms_like_it_with_itself": 1, "bond_lengths_ang": {"F": [1.94, 1.94, 1.94, 1.94], "surface N": [1.88]}, "height_over_the_clean_face's_outermost_heavy_atom_ang": 1.9, "doubt": "So cases with and without spin compare poorly.", "binding_energy_eV": {"RPBE": 455.41, "PBEsol": 455.41}, "shifts": [{"from": "the substrate's own line", "eV": {"r²SCAN": 0.7, "RPBE": 0.65, "PBEsol": 0.66}, "initial-state_part_in_r²SCAN_eV": 0.99, "final-state_part_in_r²SCAN_eV": -0.29}, {"from": "free TiF4's Ti bonded to 4 F", "eV": {"RPBE": -8.88, "PBEsol": -8.62}, "initial-state_part_in_r²SCAN_eV": -3.42, "final-state_part_in_r²SCAN_eV": -5.81}], "in_r²SCAN": {"bader_charge_without_and_with_the_hole_e": [2.06, 1.71], "species'_gain_of_bader_electrons_with_the_hole": 1.28, "correction_for_the_hole's_images_already_included_eV": -0.01}}, {"line": "F 1s", "atom": "F2", "which_is": "F in TiF4, bonded to Ti, and to Ti of the surface", "atoms_like_it_with_itself": 4, "bond_lengths_ang": {"Ti": [1.94], "surface Ti": [2.11]}, "height_over_the_clean_face's_outermost_heavy_atom_ang": 2.0, "binding_energy_eV": {"r²SCAN": 685.3, "RPBE": 685.12, "PBEsol": 685.2}, "shifts": [{"from": "free TiF4's F bonded to Ti", "eV": {"r²SCAN": -4.82, "RPBE": -4.87, "PBEsol": -4.71}, "initial-state_part_in_r²SCAN_eV": -2.21, "final-state_part_in_r²SCAN_eV": -2.61}], "in_r²SCAN": {"bader_charge_without_and_with_the_hole_e": [-0.75, -0.03], "species'_gain_of_bader_electrons_with_the_hole": 0.54, "correction_for_the_hole's_images_already_included_eV": -0.02}}, {"line": "Ti 2p3/2", "atom": "Ti3", "which_is": "surface Ti bonded to 5 N, and to F of the species", "atoms_like_it_with_itself": 4, "bond_lengths_ang": {"N": [2.04, 2.09, 2.12, 2.14, 2.2], "species F": [2.11]}, "height_over_the_clean_face's_outermost_heavy_atom_ang": 0.0, "binding_energy_eV": {"r²SCAN": 454.92, "RPBE": 454.91, "PBEsol": 454.92}, "shifts": [{"from": "the substrate's own line", "eV": {"r²SCAN": 0.19, "RPBE": 0.16, "PBEsol": 0.16}, "initial-state_part_in_r²SCAN_eV": 0.28, "final-state_part_in_r²SCAN_eV": -0.09}], "in_r²SCAN": {"bader_charge_without_and_with_the_hole_e": [1.87, 1.5], "correction_for_the_hole's_images_already_included_eV": 0.0}}, {"line": "N 1s", "atom": "N4", "which_is": "surface N bonded to 5 Ti, and to Ti of the species", "atoms_like_it_with_itself": 1, "bond_lengths_ang": {"Ti": [2.03, 2.2, 2.2, 2.2, 2.2], "species Ti": [1.88]}, "height_over_the_clean_face's_outermost_heavy_atom_ang": 0.0, "binding_energy_eV": {"r²SCAN": 397.63, "RPBE": 397.63, "PBEsol": 397.84}, "shifts": [{"from": "the substrate's own line", "eV": {"r²SCAN": 0.42, "RPBE": 0.41, "PBEsol": 0.4}, "initial-state_part_in_r²SCAN_eV": 0.34, "final-state_part_in_r²SCAN_eV": 0.08}], "in_r²SCAN": {"bader_charge_without_and_with_the_hole_e": [-1.76, -1.49], "correction_for_the_hole's_images_already_included_eV": 0.0}}], "agreement_of_the_functionals": {"shifts_whose_sign_they_agree_on": 5, "shifts_whose_sign_they_disagree_on": 0, "their_mean_span": "0.17 eV, or 6% of the shifts' mean size"}, "clean_face's_top_atoms'_binding_energies_in_r²SCAN_eV": ["N bonded to 5 Ti, 0.0 Å deep: 396.83", "Ti bonded to 5 N, 0.2 Å deep: 454.80", "N bonded to 6 Ti, 2.2 Å deep: 397.44", "Ti bonded to 6 N, 2.2 Å deep: 454.55"], "structure": {"about": "In Å, with z along the outward normal. The atoms with lines are numbered, and the rest of the species and the slab's nearest atoms follow.", "cell_ang": [[10.77, 0.0, 0.0], [0.0, 10.77, 0.0], [0.0, 0.0, 19.0]], "atoms": ["Ti1 0.00 0.00 0.00", "F2 -0.37 1.89 0.18", "Ti3 0.43 -2.16 -1.91", "N4 0.00 0.00 -1.88", "F -1.89 -0.37 0.18", "F 1.89 0.38 0.18", "F 0.38 -1.89 0.18", "Ti 0.00 0.00 -3.91", "N 0.84 -4.16 -1.88", "N 0.41 -2.07 -4.00", "Ti -2.16 -0.42 -1.91", "Ti -0.42 2.16 -1.91", "Ti 2.16 0.42 -1.91", "N -1.67 -2.51 -1.92", "N 2.51 -1.67 -1.91", "Ti 0.83 -4.12 -4.03", "Ti 2.92 -3.73 -2.03", "Ti -1.25 -4.58 -2.03", "Ti 2.46 -1.65 -4.03", "Ti -1.64 -2.46 -4.03", "N -2.51 1.67 -1.92", "N 1.67 2.51 -1.92", "N -2.07 -0.41 -4.00", "N -0.41 2.07 -4.00", "N 2.07 0.41 -4.00", "N -4.16 -0.84 -1.88", "N -0.84 4.16 -1.88", "N 4.16 0.84 -1.88", "N -1.24 -4.56 -4.01"]}, "run_times": ["the ground state of a slab in VASP, in PBEsol and then RPBE and then r²SCAN (109 atoms): 2,464 s on 16 vCPUs (AMD EPYC).", "a core hole of a slab in VASP, in PBEsol and then RPBE and then r²SCAN, 4 runs (109 atoms): 2,471 to 6,657 s each on 16 vCPUs (AMD EPYC, Intel Xeon)."]}